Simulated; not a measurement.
{"formula": "Ag2MoI4O14", "space_group": "C2/c", "property": "electric field gradients and quadrupole couplings", "method": {"name": "r²SCAN", "program": "dft", "known_error": "In our tests on 74 crystals, 83 quadrupole couplings of various elements lay typically 10% from the measured ones, and within 25% four times in five, though small ones can be far off."}, "notes": ["The gradients are for atoms at rest. Vzz is the tensor's principal value of largest size. A coupling is the size of eQVzz/h, for the isotope's tabulated quadrupole moment Q (Stone, IAEA, INDC(NDS)-0833, 2021). A site's number counts its element's sites in the structure's order.", "Spin–orbit coupling is left out, which can move the gradients at and beside I. In our tests it moved some heavy elements' by next to nothing, and Bi's in Bi₂Se₃ by over half.", "The remaining notes are on the crystal's structure and ground state.", "r²SCAN puts Cu's and Ag's filled d levels too high, so such a compound's gap is typically 0.8 to 1.5 eV too narrow, and can close."], "structure": {"cell": {"a": 12.571, "b": 5.702, "c": 17.516, "beta": 99.07}, "sites": [["Ag", "8f", 0.1747, -0.0014, 0.4615], ["Mo", "4e", 0, 0.9264, 0.25], ["I", "8f", 0.0435, 0.4134, 0.5886], ["I", "8f", 0.2125, 0.5048, 0.8265], ["O", "8f", 0.0128, 0.151, 0.8592], ["O", "8f", 0.0493, 0.3062, 0.9976], ["O", "8f", 0.1093, 0.1107, 0.2552], ["O", "8f", 0.1146, 0.3707, 0.7491], ["O", "8f", 0.1224, 0.3899, 0.3907], ["O", "8f", 0.1619, 0.2553, 0.5681], ["O", "8f", 0.2362, 0.2547, 0.1213]], "relaxed_in": "r²SCAN", "starting_structure": "a measured one from the Crystallography Open Database"}, "values": {"sites": {"Ag": {"Vzz_1e21_V_per_m2": 6.77, "asymmetry": 0.5}, "Mo": {"Vzz_1e21_V_per_m2": -6.58, "asymmetry": 0.77, "isotope": "95Mo", "quadrupole_coupling_size_MHz": 3.5, "highest_NQR_line_MHz": 0.961}, "I1": {"Vzz_1e21_V_per_m2": -55.5, "asymmetry": 0.42, "Vzz_axis": "at 56° to its shortest bond (to O)", "isotope": "127I", "quadrupole_coupling_size_MHz": 923, "highest_NQR_line_MHz": 268}, "I2": {"Vzz_1e21_V_per_m2": -57.1, "asymmetry": 0.21, "Vzz_axis": "at 56° to its shortest bond (to O)", "isotope": "127I", "quadrupole_coupling_size_MHz": 950, "highest_NQR_line_MHz": 282}, "O1": {"Vzz_1e21_V_per_m2": 11.4, "asymmetry": 0.55, "isotope": "17O", "quadrupole_coupling_size_MHz": 7.03, "highest_NQR_line_MHz": 2.0}, "O2": {"Vzz_1e21_V_per_m2": 14.8, "asymmetry": 0.58, "isotope": "17O", "quadrupole_coupling_size_MHz": 9.17, "highest_NQR_line_MHz": 2.6}, "O3": {"Vzz_1e21_V_per_m2": 3.19, "asymmetry": 0.44, "isotope": "17O", "quadrupole_coupling_size_MHz": 1.98, "highest_NQR_line_MHz": 0.573}, "O4": {"Vzz_1e21_V_per_m2": 13.9, "asymmetry": 0.21, "isotope": "17O", "quadrupole_coupling_size_MHz": 8.59, "highest_NQR_line_MHz": 2.55}, "O5": {"Vzz_1e21_V_per_m2": 14.7, "asymmetry": 0.37, "isotope": "17O", "quadrupole_coupling_size_MHz": 9.1, "highest_NQR_line_MHz": 2.66}, "O6": {"Vzz_1e21_V_per_m2": 13.6, "asymmetry": 0.17, "isotope": "17O", "quadrupole_coupling_size_MHz": 8.41, "highest_NQR_line_MHz": 2.51}, "O7": {"Vzz_1e21_V_per_m2": 14.9, "asymmetry": 0.08, "isotope": "17O", "quadrupole_coupling_size_MHz": 9.21, "highest_NQR_line_MHz": 2.76}}}, "ground_state": {"method": "r²SCAN", "program": "dft", "energy_above_hull_meV_per_atom": 0, "magnetic_order": "none"}, "notes_on_the_results": {"notes": ["By Löwdin's projections, I1's p orbital along the axis of Vzz holds 1.10 electrons, and the two across it 0.85 each on average; I2's p orbital along the axis of Vzz holds 1.19 electrons, and the two across it 0.83 each on average. These counts move charge from anions to cations, so they compare only between sites with like neighbours, and to about 0.03 electron. In our tests such counts followed large changes of a gradient, but not always those of about 10%."]}, "run_times": {"this_property": ["r²SCAN single point with electric field gradients (42 atoms, 80 k-points): 32 s on 16 vCPUs (AMD EPYC).", "r²SCAN single point (42 atoms, 80 k-points): 43 s on 16 vCPUs (AMD EPYC).", "Together these used 20 vCPU-minutes."]}}